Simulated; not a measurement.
{"formula": "La5Ru3Zn2", "space_group": "I2_13", "property": "relaxed structure and formation energy", "method": {"name": "r²SCAN", "program": "dft", "known_error": "On alloys and other crystals with few anions or none in our tests, it missed measured formation enthalpies by 0.05 eV per atom and volumes by 1.5% on average. Its competing phases and elements may have used any of our builds. Put on one zero, their energies agreed within 0.13 meV per atom in nine of ten, but about one magnetic run in fifty ended in another state."}, "notes": ["A learned potential took the relaxation's first steps, and DFT finished it. No distortion of lower symmetry was looked for, except any that an order of spins or orbitals brings, so the crystal may be unstable against one.", "The hull is built from a list of measured and predicted phases of these elements, in the same method. Most of those were relaxed by a learned potential and then loosely by DFT, which in a few left the potential's cell as it was.", "In our tests the cohesive energies of 22 transition metals missed by 0.4 eV per atom on average, and a compound carries its elements' errors in proportion.", "The states at the Fermi level are averaged over about 0.1 eV.", "A label such as La1 counts that element's sites, in the structure's order.", "The formation energy is relative to double hcp La, hcp Ru and hcp Zn.", "Our list of phases has no other structure of this formula, so none was compared."], "structure": {"cell": {"a": 9.857}, "sites": [["La", "8a", 0.1091, 0.1091, 0.1091], ["La", "12b", 0.4398, 0, 0.25], ["Ru", "12b", 0.8743, 0, 0.25], ["Zn", "8a", 0.2922, 0.2922, 0.2922]], "relaxed_in": "r²SCAN", "before_relaxation": {"source": "a guess, made by putting other elements into another crystal's structure, and relaxing or resizing it with learned potentials", "space_group": "I2_13", "cell": {"a": 9.851}, "sites": [["La", "8a", 0.1059, 0.1059, 0.1059], ["La", "12b", 0.4428, 0, 0.25], ["Ru", "12b", 0.8753, 0, 0.25], ["Zn", "8a", 0.2907, 0.2907, 0.2907]]}}, "values": {"formation_energy_eV_per_atom": -0.393, "energy_above_hull_meV_per_atom": 0, "cohesive_energy_eV_per_atom": 4.54, "band_gap_eV": 0.0, "states_at_fermi_level_per_eV_per_atom": 0.45, "unenhanced_sommerfeld_coefficient_mJ_per_K2_per_mol_of_atoms": 1.05, "density_g_per_cm3": 7.83, "volume_Å3_per_atom": 23.94, "magnetic_order": "none", "dimensions_of_bonding": 3, "is_polar": false, "nearest_neighbours_Å": {"Ru–Zn": 2.66, "La–Ru": 2.82}, "neighbours": {"La1": "3 Ru at 2.91 Å, 1 Zn at 3.13 Å and 9 La (3 at 3.51, 3 at 3.70 and 3 at 3.73 Å)", "La2": "4 Ru (2 at 2.82 and 2 at 3.33 Å, the nearest two 156° apart), 4 Zn (2 at 3.25 and 2 at 3.37 Å) and 8 La (2 at 3.70, 2 at 3.73 and 4 at 3.97 Å)", "Ru": "2 Zn at 2.66 Å and 6 La (2 at 2.82, 2 at 2.91 and 2 at 3.33 Å)", "Zn": "3 Ru at 2.66 Å and 7 La (1 at 3.13, 3 at 3.25 and 3 at 3.37 Å)"}, "lowest_mixture_of_other_formulas": [{"formula": "La2Ru", "space_group": "Pnma", "share_of_atoms": 0.6, "formation_energy_eV_per_atom": -0.319, "structure_is_from": "OQMD"}, {"formula": "LaRuZn2", "space_group": "Pnma", "share_of_atoms": 0.4, "formation_energy_eV_per_atom": -0.367, "structure_is_by_analogy": true}], "energy_above_that_mixture_meV_per_atom": -54}, "notes_on_the_results": {"notes": ["The relaxed crystal is itself among the listed phases, one built by analogy with a form of La₅Ru₃Al₂.", "No lower state came from starting with parallel or opposed spins."]}, "run_times": {"relaxation_and_ground_state": ["The learned potential PET-MAD, first guess at the structure, which DFT may not use (20 atoms): 11 s on 4 vCPUs (AMD EPYC).", "r²SCAN single point, 5 runs (20 atoms): from 17 s (4×4×4 k-mesh, light settings) to 38 s (4×4×4 k-mesh, spin-polarised, light settings) on 4 vCPUs, summing to 2.5 min.", "r²SCAN single point, 6 runs: from 11 s (20 atoms, 6×6×6 k-mesh) to 51 s (40 atoms, 32 k-points, spin-polarised, light settings) on 16 vCPUs, summing to 2.8 min.", "r²SCAN relaxation (20 atoms, 5×5×5 k-mesh, 6 steps): 21 s on 16 vCPUs (AMD EPYC).", "r²SCAN single point with band energies (20 atoms, 5×5×5 k-mesh, bands at 35 k-points): 25 s on 16 vCPUs (AMD EPYC).", "Together these used 69 vCPU-minutes."]}}